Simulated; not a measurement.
{"material": "amorphous Si₇₅Ca₂₅ oxynitride with 51% N", "nominal_atomic_percent": {"Ca": 10.44, "N": 29.7, "O": 28.54, "Si": 31.32}, "how_its_cells_were_made": "The learned potential PET-MAD-S 1.6 cooled 6 melts of about 101 atoms (starting temperature 3800 to 4200 K) at 83 to 92 K/ps, with its pressure corrected to DFT's, to 45% of their starting temperature, and then to 300 K in a few ps. VASP, in r²SCAN+rVV10 without spin, then relaxed each glass's atoms and volume at 0 K. Springs kept the hot anions from pairing. So fast a quench leaves more disorder than a real glass has, and the composition may really crystallise or unmix.", "cell": "Number 3 of 6. One cell's values scatter about the glass's.", "atoms_in_the_cell": {"Ca": 10, "N": 30, "O": 29, "Si": 32}, "structure": {"method": "A learned potential's quench, last relaxed in r²SCAN+rVV10 by our DFT code.", "cubic_cell_side_angstrom": 11.035, "positions_angstrom": {"Ca": [[5.26, 5.97, 2.17], [7.88, 5.35, 4.42], [2.63, 4.36, 7.32], [9.43, 0.22, 8.31], [0.3, 10.37, 0.94], [6.64, 2.36, 6.34], [5.82, 9.25, 0.06], [9.36, 7.64, 8.98], [10.67, 3.7, 2.22], [10.53, 8.44, 5.9]], "N": [[9.82, 3.51, 0.12], [10.88, 7.01, 10.64], [0.1, 2.14, 9.2], [9.45, 0.53, 10.84], [2.13, 9.19, 0.38], [1.67, 10.87, 9.21], [2.04, 3.68, 2.2], [4.24, 6.52, 8.37], [5.42, 6.41, 10.9], [3.95, 8.56, 6.29], [7.72, 10.3, 1.99], [5.72, 6.43, 5.9], [2.67, 2.12, 10.72], [1.42, 9.92, 6.31], [7.62, 0.43, 4.71], [7.5, 7.3, 2.13], [2.27, 8.5, 8.64], [5.46, 1.16, 3.32], [8.17, 5.79, 10.72], [2.61, 6.42, 10.81], [7.17, 3.18, 10.6], [3.72, 7.56, 2.08], [5.87, 4.15, 4.14], [7.73, 1.77, 1.93], [3.39, 10.05, 3.97], [3.24, 5.29, 4.55], [1.02, 4.87, 9.05], [4.9, 4.21, 6.82], [0.5, 1.64, 1.11], [10.64, 3.98, 6.87]], "O": [[7.29, 8.09, 9.74], [10.71, 9.26, 8.24], [0.56, 5.84, 4.94], [1.11, 7.22, 1.96], [9.33, 6.44, 6.99], [7.61, 4.58, 1.95], [4.0, 4.33, 9.7], [2.95, 1.04, 2.13], [4.81, 10.05, 2.02], [2.22, 6.59, 6.71], [6.8, 0.48, 10.72], [8.61, 8.88, 4.13], [3.69, 2.73, 4.09], [9.22, 4.25, 8.76], [1.35, 3.4, 4.9], [4.31, 9.93, 9.81], [5.36, 8.15, 3.94], [6.76, 5.73, 8.51], [1.94, 7.99, 4.57], [7.9, 4.22, 6.37], [9.81, 4.14, 4.27], [6.66, 9.1, 5.95], [2.76, 2.34, 8.33], [9.82, 5.97, 1.89], [9.86, 8.59, 1.72], [9.01, 9.96, 6.49], [5.14, 1.97, 9.31], [5.39, 3.29, 1.73], [7.54, 1.58, 8.32]], "Si": [[2.07, 6.47, 5.08], [2.44, 7.68, 1.04], [5.44, 8.11, 5.57], [4.07, 5.97, 10.03], [7.93, 9.95, 5.32], [1.11, 6.11, 10.1], [2.51, 3.81, 3.78], [5.14, 2.84, 3.33], [8.25, 6.01, 1.37], [8.56, 4.17, 10.33], [1.72, 1.5, 9.37], [5.49, 5.68, 7.48], [10.71, 7.21, 1.25], [2.66, 9.34, 5.35], [8.34, 8.74, 2.49], [7.13, 0.61, 3.13], [8.08, 0.48, 0.77], [4.07, 0.22, 2.92], [6.8, 6.57, 9.97], [4.21, 8.82, 2.98], [10.42, 1.96, 10.91], [3.24, 7.64, 7.58], [0.02, 4.29, 5.25], [9.12, 4.85, 7.14], [3.79, 2.75, 9.63], [4.88, 4.95, 5.27], [2.09, 2.2, 1.32], [1.22, 9.7, 7.97], [6.7, 1.77, 9.67], [2.77, 9.63, 9.93], [6.98, 3.16, 1.28], [10.93, 3.75, 8.58]]}}, "density": {"method": "The volume that VASP's r²SCAN+rVV10 gave after the learned potential's quench.", "known_error": "It was 4% from the measured density (root mean square) in 45 oxide glasses and dense films.", "g_per_cm3": 2.7}, "thermal_conductivity": {"method": "Calculated by the harmonic theory of Allen and Feldman, in r²SCAN+rVV10 without spin, by our plane-wave PAW DFT code. That relaxed the cell's atoms again at its volume, to 0.003 eV/Å, and found its force constants by perturbation theory, at 500 eV and Γ. They were interpolated to 4×4×4 wavevectors, with the long-ranged forces of the Born charges. A mode's diffusivity sums its couplings to the others by the heat flux, and we gave that sum's delta function a Gaussian's standard deviation of 1.5 meV, which is four spacings of the lower half of the modes. The modes have Bose–Einstein statistics, and the structure is frozen at every temperature. Anharmonicity, the long free paths of sound waves, any electrons' heat and a film's interfaces are left out.", "known_error": "It usually reads low, and it failed its check on films. For about 55 bulk oxide glasses at room temperature, it gave a median 0.8 of the measured value, and 0.65 to 1.1 for eight in ten. About a quarter of those were measured as diffusivities, which we multiplied by our own heat capacities. For 19 oxide and nitride films the median was 0.8 too, but that range was 0.5 to 1.6, and it predicted the changes between one laboratory's films no better than assuming none. In–Zn and In–Ga–Zn oxides read 0.45 to 0.75, and no oxide of Hf or Zr could be checked. Other temperatures are nearly unchecked, and the cold values can be much lower still, as Si₃N₄'s was at 100 K.", "at_300_k_w_per_m_k": 0.896, "along_x_y_and_z_at_300_k_w_per_m_k": [0.941, 0.883, 0.864], "by_temperature_w_per_m_k": {"100 K": 0.405, "150 K": 0.591, "200 K": 0.725, "250 K": 0.823, "300 K": 0.896, "400 K": 0.996, "500 K": 1.06, "600 K": 1.1}}, "dielectric_response": {"method": "Perturbation theory in r²SCAN+rVV10 by our DFT code, on a shifted 2×2×2 mesh, with the ions' part from the harmonic modes at Γ. One soft mode can dominate that part in a cell.", "known_error": "These weren't themselves checked against measurements. In 356 oxide cells both constants were a median 2% above those of a method in VASP, whose static constant erred by about 25% against measured oxides. That one was 1.6 to 1.8 times too high for five of nine films with much La or Zr, and only 0.4 to 0.6 of the four highest measured constants, those of Nb₂O₅, SrTa₂O₆, LaLuO₃ and a bismuth borate.", "electronic_dielectric_constant": 3.11, "static_dielectric_constant": 8.08, "mean_born_charges_e": {"Ca": 2.39, "N": -2.23, "O": -1.9, "Si": 3.06}}, "run_times": ["r²SCAN+rVV10 relaxation, perturbation theory with a field and Allen–Feldman sums in our DFT code (101 atoms): 418 s on 16 vCPUs (AMD EPYC)."]}